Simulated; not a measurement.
{"material": "α-FeSi₂ on Ga₂AsP(001)", "family": "semiconductors under one contact", "design": {"semiconductor": "Ga2AsP", "face": "(001)", "contact": "alpha-FeSi2"}, "name": "α-FeSi₂ on Ga₂AsP(001)", "semiconductor": "Ga2AsP", "semiconductor_face": "(001)", "contact": "alpha-FeSi2", "contact_structure": "tetragonal", "contact_space_group": "P4/mmm", "spin": "none, so any magnetic order is left out", "terminating_element": null, "segregated_element": null, "method": "Periodic cells of alternating semiconductor and contact, each with two interfaces and its own orientation of the contact, which takes the strain. The learned potential PET-MAD chose each cell's endings and arrangement. Our DFT code then relaxed all but the semiconductor's middle in r²SCAN (PAW, 480 eV). A barrier joins r²SCAN's Fermi level to the bulk's HSE06 band edges through the electrostatic potential in that middle, with spin–orbit coupling in the valence edge. It and the interface energy are means of the cell's two interfaces. The interface energy is against the bulk semiconductor and the strained contact, whose strain energy is the learned potential's, at the chemical potentials given, which are in the middle of any range that is left free, and against the pure element for any added atoms. That with no reservoir has each cell at the potentials that favour it least, of those that the two crystals allow with the difference between the two mixed elements held as given. A relaxation has settled once its forces are under 0.12 eV/Å and the next step promises under 0.03 eV, or once they are under 0.35 eV/Å and two steps have gained under 0.03 eV.", "check_against_measurements": {"summary": "The calculated electron barriers were compared with 84 published values, for cleanly laid metals and a few silicides on 16 semiconductors, and their difference between two semiconductors under one contact was 0.42 eV off (root mean square), or 0.38 eV without two partly finished cases. Diamond, SiC, GaN and ZnO were then set aside, as their barriers had been 0.6 to 1.2 eV off in separate checks of changing the contact, and on the other eleven it was 0.30 eV off, against 0.58 eV for predicting none, with barriers that were 0.16 eV too low on average, and nearly 0.4 eV on ZnS, ZnTe and CdTe. The difference between two contacts on one III–V crystal was worse than predicting none, and so was that between two nitrides or other such compounds on Si or Ge. On Ge, counting a later comparison, six of the seven contacts that were calculated under 0.35 eV measure 0.49 to 0.60. The ordered alloys, InAs, GaSb, AlSb, AlP, BP, BAs, BeTe, CdSe, the polar faces of CdS, compound contacts on any of these but Si and Ge, hole barriers, interface energies and the effect of changing the face are unchecked.", "properties": {"electron barrier": {"bar": "missed, with an error in a change of 0.42 eV, against a bar of 0.40 and 1.50 for predicting no change, once two partly finished cases are counted", "least_change_taken_as_resolved": "0.45 eV"}}, "failed": {"a barrier's change between two contacts on one III–V crystal": "an error in a change of 0.22 eV, against a bar of 0.40 and 0.17 for predicting no change", "a barrier's change between two nitrides or other such compounds on Si or Ge": "an error in a change of 0.36 eV, against a bar of 0.40 and 0.26 for predicting no change"}}, "notes": ["arsenic's chemical potential is against its layers as r²SCAN relaxed them, which lie much further apart than in grey arsenic", "every interface is clean and at 0 K; the search lets the outer 3 to 4 Å of each crystal mix, which for a reactive metal can take up most or all of the contact, as that may be only 11 Å thick", "the search is short and can miss the lowest arrangement, and the barriers have no image lowering or band bending", "the k-mesh is shifted to leave out the zone's centre, so states at a band's very edge aren't sampled; a negative barrier means that the Fermi level lies in the band, and its size is rough", "VASP supplied the band edges' small steps from the k-mesh to the true extrema, and the spin–orbit shift", "the two mixed elements' chemical potentials differ as the energies of formation of GaAs and GaP do, or as nearly as the contact allows", "Ga₂AsP is an ordered crystal, which stands for the alloy with equal parts"], "caution": "Some of these results are doubtful; see the notes after them.", "electron_barrier_eV": 0.97, "hole_barrier_eV": 0.84, "hse06_band_gap_eV": 1.81, "interface_energy_J_per_m2": 1.82, "interface_energy_with_no_reservoir_J_per_m2": 2.39, "values_are": "means over the cells", "cells_without_a_result": 0, "barrier_standard_error_eV": 0.2, "barrier_standard_error_is": "from these cells' scatter", "chemical_potentials_against_the_elements_eV": {"Ga": -0.44, "As": -0.44, "P": -0.59, "Fe": -0.32, "Si": -0.16}, "cells": [{"contact_face": "(001)", "contact_strains_percent": [3.6, 3.6], "area_angstrom2": 61.8, "formula": "As16Fe32Ga32P20Si48", "electron_barrier_eV": 0.77, "hole_barrier_eV": 1.04, "interface_energy_J_per_m2": 1.36, "depth_of_the_deepest_atom_whose_bonding_differs_from_the_bulks_angstrom": 4.1, "k_mesh": [4, 4, 1], "largest_force_eV_per_angstrom": 0.047, "relaxation_settled": true, "thickest_mixed_layer_angstrom": 0.0, "contact_atoms": 80, "contact_atoms_over_3.6_angstrom_from_the_semiconductors": 56, "structure_from_the_learned_potential": {"lattice_angstrom": [[7.861, 0.0, 0.0], [0.0, 7.861, 0.0], [1.964, -1.972, 39.662]], "species": ["Si", "Si", "Si", "Si", "Si", "Si", "Si", "Si", "Fe", "Fe", "Fe", "Fe", "Fe", "Fe", "Fe", "Fe", "P", "P", "P", "P", "Ga", "Ga", "Ga", "Ga", "As", "As", "As", "As", "Ga", "Ga", "Ga", "Ga", "P", "P", "P", "P", "Ga", "Ga", "Ga", "Ga", "As", "As", "As", "As", "Ga", "Ga", "Ga", "Ga", "P", "P", "P", "P", "Ga", "Ga", "Ga", "Ga", "As", "As", "As", "As", "Ga", "Ga", "Ga", "Ga", "P", "P", "P", "P", "Ga", "Ga", "Ga", "Ga", "As", "As", "As", "As", "Ga", "Ga", "Ga", "Ga", "P", "P", "P", "P", "Fe", "Fe", "Fe", "Fe", "Fe", "Fe", "Fe", "Fe", "Si", "Si", "Si", "Si", "Si", "Si", "Si", "Si", "Si", "Si", "Si", "Si", "Si", "Si", "Si", "Si", "Fe", "Fe", "Fe", "Fe", "Fe", "Fe", "Fe", "Fe", "Si", "Si", "Si", "Si", "Si", "Si", "Si", "Si", "Si", "Si", "Si", "Si", "Si", "Si", "Si", "Si", "Fe", "Fe", "Fe", "Fe", "Fe", "Fe", "Fe", "Fe", "Si", "Si", "Si", "Si", "Si", "Si", "Si", "Si"], "cartesian_positions_angstrom": [[1.968, 3.925, -15.101], [5.898, 3.925, -15.101], [5.898, -0.006, -15.101], [1.968, 7.855, -15.101], [0.001, 5.889, -14.988], [3.932, 1.959, -14.988], [0.001, 1.959, -14.988], [3.932, 5.889, -14.988], [5.897, 5.889, -13.825], [1.966, 5.889, -13.825], [5.897, 1.958, -13.825], [1.966, 1.958, -13.825], [0.001, 3.925, -13.738], [3.932, 7.855, -13.738], [3.932, 3.925, -13.738], [0.001, 7.855, -13.738], [5.896, 3.924, -12.608], [5.896, 7.854, -12.608], [1.966, 7.854, -12.608], [1.966, 3.924, -12.608], [3.93, 7.86, -11.161], [-0.001, 3.929, -11.161], [-0.001, 7.86, -11.161], [3.93, 3.929, -11.161], [3.93, 5.894, -9.749], [0.0, 5.894, -9.749], [0.0, 1.963, -9.749], [3.93, 1.963, -9.749], [5.896, 5.895, -8.304], [1.965, 5.895, -8.304], [5.896, 1.965, -8.304], [1.965, 1.965, -8.304], [5.895, -0.001, -6.963], [5.895, 3.929, -6.963], [1.965, 7.86, -6.963], [1.965, 3.929, -6.963], [0.0, 0.0, -5.61], [7.861, 3.931, -5.61], [3.93, 7.862, -5.61], [3.93, 3.931, -5.61], [0.0, 1.965, -4.171], [0.0, 5.896, -4.171], [3.93, 1.965, -4.171], [3.93, 5.896, -4.171], [5.896, 1.965, -2.731], [5.896, 5.896, -2.731], [1.965, 1.965, -2.731], [1.965, 5.896, -2.731], [5.896, 0.0, -1.39], [5.896, 3.931, -1.39], [1.965, 7.862, -1.39], [1.965, 3.931, -1.39], [0.0, 0.0, -0.048], [7.861, 3.931, -0.048], [3.93, 7.862, -0.048], [3.93, 3.931, -0.048], [0.0, 1.965, 1.39], [0.0, 5.896, 1.39], [3.93, 1.965, 1.39], [3.93, 5.896, 1.39], [5.896, 1.965, 2.83], [5.896, 5.896, 2.83], [1.965, 1.965, 2.83], [1.965, 5.896, 2.83], [5.896, 0.0, 4.172], [5.896, 3.931, 4.172], [1.965, 7.862, 4.172], [1.965, 3.931, 4.172], [0.0, 0.0, 5.513], [7.861, 3.931, 5.513], [3.93, 7.862, 5.513], [3.93, 3.931, 5.513], [0.001, 1.964, 6.957], [0.001, 5.895, 6.957], [3.931, 1.964, 6.957], [3.931, 5.895, 6.957], [5.897, 1.963, 8.369], [5.897, 5.893, 8.369], [1.967, 1.963, 8.369], [1.967, 5.893, 8.369], [5.893, -0.003, 9.814], [1.962, 3.928, 9.814], [1.962, -0.003, 9.814], [5.893, 3.928, 9.814], [5.894, 5.894, 10.945], [1.963, 1.963, 10.945], [1.963, 5.894, 10.945], [5.894, 1.963, 10.945], [3.927, 3.928, 11.038], [3.927, -0.003, 11.038], [7.857, -0.003, 11.038], [7.857, 3.928, 11.038], [3.929, 1.963, 12.197], [3.929, 5.894, 12.197], [-0.001, 1.963, 12.197], [-0.001, 5.894, 12.197], [5.894, 3.93, 12.307], [1.964, 3.93, 12.307], [5.894, -0.0, 12.307], [1.964, -0.0, 12.307], [1.966, 3.923, 14.616], [0.002, 1.958, 14.559], [1.966, 7.854, 14.616], [0.002, 5.888, 14.559], [5.896, 3.923, 14.616], [3.932, 1.958, 14.559], [5.896, 7.854, 14.616], [3.932, 5.888, 14.559], [0.001, 3.924, 15.941], [5.896, 1.959, 15.946], [0.001, 7.855, 15.941], [5.896, 5.889, 15.946], [3.931, 3.924, 15.941], [1.966, 1.959, 15.946], [3.931, 7.855, 15.941], [1.966, 5.889, 15.946], [1.967, 3.928, 17.282], [0.002, 1.962, 17.274], [1.967, -0.003, 17.282], [0.002, 5.893, 17.274], [5.897, 3.928, 17.282], [3.932, 1.962, 17.274], [5.897, -0.003, 17.282], [3.932, 5.893, 17.274], [1.969, 3.918, 19.595], [0.004, 1.953, 19.587], [1.969, 7.849, 19.595], [0.004, 5.884, 19.587], [5.899, 3.918, 19.595], [3.934, 1.953, 19.587], [5.899, 7.849, 19.595], [3.934, 5.884, 19.587], [0.002, 3.919, 20.932], [5.898, 1.954, 20.927], [0.002, 7.85, 20.932], [5.898, 5.885, 20.927], [3.933, 3.919, 20.932], [1.968, 1.954, 20.927], [3.933, 7.85, 20.932], [1.968, 5.885, 20.927], [1.968, 3.923, 22.31], [0.003, 1.958, 22.253], [1.968, -0.008, 22.31], [0.003, 5.888, 22.253], [5.899, 3.923, 22.31], [3.934, 1.958, 22.252], [5.899, -0.008, 22.31], [3.934, 5.888, 22.253]]}, "structure_relaxed_in_r2scan": {"lattice_angstrom": [[7.861, 0.0, 0.0], [0.0, 7.861, 0.0], [1.967, -1.966, 39.734]], "species": ["Si", "Si", "Si", "Si", "Si", "Si", "Si", "Si", "Fe", "Fe", "Fe", "Fe", "Fe", "Fe", "Fe", "Fe", "P", "P", "P", "P", "Ga", "Ga", "Ga", "Ga", "As", "As", "As", "As", "Ga", "Ga", "Ga", "Ga", "P", "P", "P", "P", "Ga", "Ga", "Ga", "Ga", "As", "As", "As", "As", "Ga", "Ga", "Ga", "Ga", "P", "P", "P", "P", "Ga", "Ga", "Ga", "Ga", "As", "As", "As", "As", "Ga", "Ga", "Ga", "Ga", "P", "P", "P", "P", "Ga", "Ga", "Ga", "Ga", "As", "As", "As", "As", "Ga", "Ga", "Ga", "Ga", "P", "P", "P", "P", "Fe", "Fe", "Fe", "Fe", "Fe", "Fe", "Fe", "Fe", "Si", "Si", "Si", "Si", "Si", "Si", "Si", "Si", "Si", "Si", "Si", "Si", "Si", "Si", "Si", "Si", "Fe", "Fe", "Fe", "Fe", "Fe", "Fe", "Fe", "Fe", "Si", "Si", "Si", "Si", "Si", "Si", "Si", "Si", "Si", "Si", "Si", "Si", "Si", "Si", "Si", "Si", "Fe", "Fe", "Fe", "Fe", "Fe", "Fe", "Fe", "Fe", "Si", "Si", "Si", "Si", "Si", "Si", "Si", "Si"], "cartesian_positions_angstrom": [[1.966, 3.924, -15.094], [5.897, 3.924, -15.094], [5.897, -0.007, -15.094], [1.966, 7.855, -15.094], [0.001, 5.889, -14.975], [3.932, 1.958, -14.975], [0.001, 1.958, -14.975], [3.932, 5.889, -14.975], [5.897, 5.889, -13.774], [1.966, 5.889, -13.774], [5.897, 1.959, -13.774], [1.966, 1.959, -13.774], [0.001, 3.924, -13.756], [3.932, 7.855, -13.756], [3.932, 3.924, -13.756], [0.001, 7.855, -13.756], [5.897, 3.924, -12.583], [5.897, 7.854, -12.583], [1.966, 7.854, -12.583], [1.966, 3.924, -12.583], [3.931, 7.858, -11.176], [0.001, 3.928, -11.176], [0.001, 7.858, -11.176], [3.931, 3.928, -11.176], [3.931, 5.893, -9.754], [0.001, 5.893, -9.754], [0.001, 1.962, -9.754], [3.931, 1.962, -9.754], [5.896, 5.894, -8.308], [1.966, 5.894, -8.308], [5.896, 1.964, -8.308], [1.966, 1.964, -8.308], [5.896, -0.002, -6.957], [5.896, 3.929, -6.957], [1.965, 7.86, -6.957], [1.965, 3.929, -6.957], [0.0, 0.0, -5.61], [7.861, 3.931, -5.61], [3.93, 7.862, -5.61], [3.93, 3.931, -5.61], [0.0, 1.965, -4.171], [0.0, 5.896, -4.171], [3.93, 1.965, -4.171], [3.93, 5.896, -4.171], [5.896, 1.965, -2.731], [5.896, 5.896, -2.731], [1.965, 1.965, -2.731], [1.965, 5.896, -2.731], [5.896, 0.0, -1.39], [5.896, 3.931, -1.39], [1.965, 7.862, -1.39], [1.965, 3.931, -1.39], [0.0, 0.0, -0.048], [7.861, 3.931, -0.048], [3.93, 7.862, -0.048], [3.93, 3.931, -0.048], [0.0, 1.965, 1.39], [0.0, 5.896, 1.39], [3.93, 1.965, 1.39], [3.93, 5.896, 1.39], [5.896, 1.965, 2.83], [5.896, 5.896, 2.83], [1.965, 1.965, 2.83], [1.965, 5.896, 2.83], [5.896, 0.0, 4.172], [5.896, 3.931, 4.172], [1.965, 7.862, 4.172], [1.965, 3.931, 4.172], [0.0, 0.0, 5.513], [7.861, 3.931, 5.513], [3.93, 7.862, 5.513], [3.93, 3.931, 5.513], [0.001, 1.965, 6.954], [0.001, 5.896, 6.954], [3.932, 1.965, 6.954], [3.932, 5.896, 6.954], [5.897, 1.962, 8.372], [5.897, 5.893, 8.372], [1.967, 1.962, 8.372], [1.967, 5.893, 8.372], [5.896, -0.003, 9.772], [1.966, 3.927, 9.772], [1.966, -0.003, 9.772], [5.896, 3.927, 9.772], [5.896, 5.892, 10.946], [1.966, 1.962, 10.946], [1.966, 5.892, 10.946], [5.896, 1.962, 10.946], [3.931, 3.926, 10.961], [3.931, -0.004, 10.961], [7.862, -0.004, 10.961], [7.862, 3.926, 10.961], [3.931, 1.961, 12.161], [3.931, 5.892, 12.161], [0.0, 1.961, 12.161], [0.0, 5.892, 12.161], [5.896, 3.927, 12.28], [1.966, 3.927, 12.28], [5.896, -0.004, 12.28], [1.966, -0.004, 12.28], [1.966, 3.926, 14.599], [0.001, 1.961, 14.543], [1.966, 7.857, 14.599], [0.001, 5.892, 14.543], [5.897, 3.926, 14.599], [3.931, 1.961, 14.543], [5.897, 7.857, 14.599], [3.931, 5.892, 14.543], [0.002, 3.926, 15.939], [5.897, 1.961, 15.933], [0.002, 7.857, 15.939], [5.897, 5.891, 15.933], [3.932, 3.926, 15.939], [1.967, 1.961, 15.933], [3.932, 7.857, 15.939], [1.967, 5.891, 15.933], [1.967, 3.925, 17.292], [0.001, 1.96, 17.282], [1.967, -0.005, 17.292], [0.001, 5.891, 17.282], [5.897, 3.925, 17.292], [3.932, 1.96, 17.282], [5.897, -0.005, 17.292], [3.932, 5.891, 17.282], [1.968, 3.924, 19.631], [0.003, 1.959, 19.621], [1.968, 7.855, 19.631], [0.003, 5.889, 19.621], [5.898, 3.924, 19.631], [3.933, 1.959, 19.621], [5.898, 7.855, 19.631], [3.933, 5.889, 19.621], [0.003, 3.924, 20.974], [5.898, 1.958, 20.979], [0.003, 7.855, 20.974], [5.898, 5.889, 20.979], [3.933, 3.924, 20.974], [1.968, 1.958, 20.979], [3.933, 7.855, 20.974], [1.968, 5.889, 20.979], [1.968, 3.923, 22.372], [0.003, 1.958, 22.317], [1.968, -0.008, 22.373], [0.003, 5.889, 22.317], [5.898, 3.923, 22.372], [3.933, 1.958, 22.317], [5.898, -0.008, 22.373], [3.933, 5.889, 22.317]]}}, {"contact_face": "(001)", "contact_strains_percent": [-2.4, -2.4], "area_angstrom2": 61.8, "formula": "As16Fe37Ga34P21Si54", "electron_barrier_eV": 1.17, "hole_barrier_eV": 0.64, "interface_energy_J_per_m2": 2.27, "rough_electron_barriers_at_the_semiconductors_upper_and_lower_faces_from_the_field_in_its_middle_eV": [1.01, 1.33], "depth_of_the_deepest_atom_whose_bonding_differs_from_the_bulks_angstrom": 4.7, "k_mesh": [4, 4, 1], "largest_force_eV_per_angstrom": 0.051, "relaxation_settled": true, "thickest_mixed_layer_angstrom": 0.8, "contact_atoms": 91, "contact_atoms_over_3.6_angstrom_from_the_semiconductors": 56, "structure_from_the_learned_potential": {"lattice_angstrom": [[7.861, 0.0, 0.0], [0.0, 7.861, 0.0], [2.573, -0.513, 40.905]], "species": ["Si", "Si", "Si", "Si", "Si", "Si", "Si", "Si", "Si", "Fe", "Fe", "Fe", "Fe", "Fe", "Fe", "Fe", "Fe", "Fe", "P", "P", "P", "P", "P", "Fe", "Ga", "Ga", "Ga", "Ga", "As", "As", "As", "As", "Ga", "Ga", "Ga", "Ga", "P", "P", "P", "P", "Ga", "Ga", "Ga", "Ga", "As", "As", "As", "As", "Ga", "Ga", "Ga", "Ga", "P", "P", "P", "P", "Ga", "Ga", "Ga", "Ga", "As", "As", "As", "As", "Ga", "Ga", "Ga", "Ga", "P", "P", "P", "P", "Ga", "Ga", "Ga", "Ga", "As", "As", "As", "As", "Ga", "Ga", "Ga", "Ga", "P", "Ga", "Ga", "P", "P", "P", "Fe", "Fe", "Fe", "Fe", "Fe", "Fe", "Fe", "Fe", "Fe", "Si", "Si", "Si", "Si", "Si", "Si", "Si", "Si", "Si", "Si", "Si", "Si", "Si", "Si", "Si", "Si", "Si", "Si", "Fe", "Fe", "Fe", "Fe", "Fe", "Fe", "Fe", "Fe", "Fe", "Si", "Si", "Si", "Si", "Si", "Si", "Si", "Si", "Si", "Si", "Si", "Si", "Si", "Si", "Si", "Si", "Si", "Si", "Fe", "Fe", "Fe", "Fe", "Fe", "Fe", "Fe", "Fe", "Fe", "Si", "Si", "Si", "Si", "Si", "Si", "Si", "Si", "Si"], "cartesian_positions_angstrom": [[7.564, 4.074, -15.524], [5.011, 4.042, -15.496], [7.61, 1.414, -15.494], [2.395, 6.723, -15.469], [2.416, 1.383, -15.488], [7.653, 6.629, -15.455], [2.381, 4.068, -15.461], [4.959, 1.406, -15.424], [5.015, 6.7, -15.365], [1.024, 2.73, -14.28], [3.676, 5.397, -14.194], [6.384, 0.134, -14.174], [6.265, 2.72, -14.056], [1.057, 5.348, -14.112], [1.137, 0.135, -14.098], [3.655, 2.734, -14.13], [6.33, 5.292, -14.034], [3.726, 0.191, -13.692], [7.739, 3.944, -12.858], [4.816, 4.141, -12.868], [2.394, 6.515, -12.788], [2.166, 1.629, -12.778], [5.54, 1.211, -12.559], [7.772, 1.676, -12.272], [7.56, 6.862, -12.302], [3.814, 0.058, -11.192], [4.788, 3.943, -10.604], [7.272, 3.697, -10.509], [0.006, 5.973, -9.884], [7.841, 1.457, -9.82], [4.013, 6.007, -9.681], [3.838, 1.95, -9.656], [1.954, 5.945, -8.368], [5.897, 1.861, -8.327], [1.844, 1.972, -8.309], [5.988, 5.977, -8.278], [5.91, -0.004, -6.88], [5.914, 3.915, -7.011], [1.957, 7.87, -6.949], [1.934, 3.962, -6.997], [0.0, 0.0, -5.61], [7.861, 3.931, -5.61], [3.93, 7.862, -5.61], [3.93, 3.931, -5.61], [0.0, 1.965, -4.171], [0.0, 5.896, -4.171], [3.93, 1.965, -4.171], [3.93, 5.896, -4.171], [5.896, 1.965, -2.731], [5.896, 5.896, -2.731], [1.965, 1.965, -2.731], [1.965, 5.896, -2.731], [5.896, 0.0, -1.39], [5.896, 3.931, -1.39], [1.965, 7.862, -1.39], [1.965, 3.931, -1.39], [0.0, 0.0, -0.048], [7.861, 3.931, -0.048], [3.93, 7.862, -0.048], [3.93, 3.931, -0.048], [0.0, 1.965, 1.39], [0.0, 5.896, 1.39], [3.93, 1.965, 1.39], [3.93, 5.896, 1.39], [5.896, 1.965, 2.83], [5.896, 5.896, 2.83], [1.965, 1.965, 2.83], [1.965, 5.896, 2.83], [5.896, 0.0, 4.172], [5.896, 3.931, 4.172], [1.965, 7.862, 4.172], [1.965, 3.931, 4.172], [0.0, 0.0, 5.513], [7.861, 3.931, 5.513], [3.93, 7.862, 5.513], [3.93, 3.931, 5.513], [-0.058, 1.969, 6.954], [-0.146, 5.883, 7.073], [3.69, 1.964, 6.802], [4.329, 5.899, 7.058], [2.097, 6.085, 7.836], [5.66, 2.037, 8.07], [1.882, 1.879, 8.47], [4.829, 6.159, 9.717], [2.198, 7.616, 9.581], [7.64, 5.935, 9.782], [5.238, 3.632, 9.817], [2.254, 3.525, 10.156], [4.938, 1.029, 10.127], [7.646, 1.057, 10.238], [6.271, 2.2, 11.585], [3.66, 2.263, 11.483], [6.254, 7.528, 11.301], [1.011, 7.503, 11.419], [6.274, 4.906, 11.505], [3.634, 4.821, 11.402], [3.617, 7.519, 11.277], [1.029, 2.263, 11.565], [1.054, 4.83, 11.484], [7.582, 3.597, 12.788], [4.949, 3.593, 12.784], [2.35, 0.927, 12.755], [4.929, 6.201, 12.722], [2.353, 6.163, 12.713], [7.586, 6.197, 12.777], [4.94, 0.895, 12.812], [7.576, 0.888, 12.852], [2.363, 3.584, 12.865], [2.339, 6.173, 15.105], [2.337, 3.556, 15.174], [2.338, 0.924, 15.123], [7.573, 6.176, 15.132], [7.576, 3.558, 15.138], [7.574, 0.925, 15.169], [4.951, 6.176, 15.109], [4.95, 3.559, 15.136], [4.952, 0.924, 15.151], [1.025, 4.868, 16.555], [1.026, 2.24, 16.558], [1.028, 7.479, 16.542], [6.263, 4.867, 16.54], [6.263, 2.243, 16.551], [6.262, 7.479, 16.556], [3.646, 4.868, 16.552], [3.645, 2.24, 16.554], [3.644, 7.479, 16.535], [2.336, 6.177, 17.948], [2.337, 3.557, 17.948], [2.337, 0.929, 17.947], [7.576, 6.175, 17.949], [7.574, 3.558, 17.945], [7.576, 0.93, 17.948], [4.955, 6.174, 17.949], [4.957, 3.558, 17.948], [4.954, 0.931, 17.948], [2.329, 6.167, 20.283], [2.332, 3.543, 20.281], [2.331, 0.917, 20.285], [7.572, 6.165, 20.287], [7.569, 3.546, 20.282], [7.574, 0.917, 20.284], [4.959, 6.163, 20.284], [4.958, 3.545, 20.286], [4.955, 0.921, 20.285], [1.02, 4.856, 21.677], [1.019, 2.23, 21.672], [1.019, 7.47, 21.71], [6.266, 4.857, 21.708], [6.265, 2.232, 21.686], [6.267, 7.473, 21.688], [3.644, 4.856, 21.672], [3.643, 2.232, 21.687], [3.643, 7.472, 21.68], [2.338, 6.158, 23.098], [2.327, 3.55, 23.06], [2.328, 0.92, 23.083], [7.579, 6.168, 23.14], [7.58, 3.542, 23.08], [7.57, 0.923, 23.11], [4.953, 6.172, 23.088], [4.952, 3.548, 23.099], [4.957, 0.92, 23.079]]}, "structure_relaxed_in_r2scan": {"lattice_angstrom": [[7.861, 0.0, 0.0], [0.0, 7.861, 0.0], [2.628, -0.369, 41.025]], "species": ["Si", "Si", "Si", "Si", "Si", "Si", "Si", "Si", "Si", "Fe", "Fe", "Fe", "Fe", "Fe", "Fe", "Fe", "Fe", "Fe", "P", "P", "P", "P", "P", "Fe", "Ga", "Ga", "Ga", "Ga", "As", "As", "As", "As", "Ga", "Ga", "Ga", "Ga", "P", "P", "P", "P", "Ga", "Ga", "Ga", "Ga", "As", "As", "As", "As", "Ga", "Ga", "Ga", "Ga", "P", "P", "P", "P", "Ga", "Ga", "Ga", "Ga", "As", "As", "As", "As", "Ga", "Ga", "Ga", "Ga", "P", "P", "P", "P", "Ga", "Ga", "Ga", "Ga", "As", "As", "As", "As", "Ga", "Ga", "Ga", "Ga", "P", "Ga", "Ga", "P", "P", "P", "Fe", "Fe", "Fe", "Fe", "Fe", "Fe", "Fe", "Fe", "Fe", "Si", "Si", "Si", "Si", "Si", "Si", "Si", "Si", "Si", "Si", "Si", "Si", "Si", "Si", "Si", "Si", "Si", "Si", "Fe", "Fe", "Fe", "Fe", "Fe", "Fe", "Fe", "Fe", "Fe", "Si", "Si", "Si", "Si", "Si", "Si", "Si", "Si", "Si", "Si", "Si", "Si", "Si", "Si", "Si", "Si", "Si", "Si", "Fe", "Fe", "Fe", "Fe", "Fe", "Fe", "Fe", "Fe", "Fe", "Si", "Si", "Si", "Si", "Si", "Si", "Si", "Si", "Si"], "cartesian_positions_angstrom": [[7.493, 3.923, -15.565], [4.968, 3.889, -15.539], [7.525, 1.277, -15.524], [2.302, 6.609, -15.512], [2.32, 1.257, -15.553], [7.577, 6.53, -15.519], [2.303, 3.955, -15.52], [4.908, 1.298, -15.471], [4.908, 6.545, -15.447], [0.962, 2.608, -14.334], [3.608, 5.243, -14.224], [6.251, -0.034, -14.283], [6.222, 2.564, -13.977], [0.968, 5.25, -14.194], [1.023, 0.029, -14.102], [3.585, 2.628, -14.241], [6.257, 5.151, -14.112], [3.574, 0.03, -14.038], [7.725, 3.869, -12.904], [4.776, 3.929, -12.932], [2.342, 6.427, -12.886], [2.192, 1.504, -12.856], [5.991, 0.98, -12.406], [7.98, 1.834, -12.107], [7.5, 6.781, -12.384], [4.023, 0.212, -11.314], [4.758, 3.98, -10.624], [7.264, 3.781, -10.481], [0.001, 6.058, -9.903], [7.901, 1.566, -9.728], [3.991, 6.093, -9.79], [3.86, 1.993, -9.644], [1.98, 5.993, -8.398], [5.908, 1.902, -8.3], [1.905, 2.014, -8.245], [5.944, 6.008, -8.309], [5.903, 0.016, -6.885], [5.91, 3.951, -7.0], [1.967, 7.885, -6.938], [1.951, 4.015, -6.986], [0.0, 0.0, -5.61], [7.861, 3.931, -5.61], [3.93, 7.862, -5.61], [3.93, 3.931, -5.61], [0.0, 1.965, -4.171], [0.0, 5.896, -4.171], [3.93, 1.965, -4.171], [3.93, 5.896, -4.171], [5.896, 1.965, -2.731], [5.896, 5.896, -2.731], [1.965, 1.965, -2.731], [1.965, 5.896, -2.731], [5.896, 0.0, -1.39], [5.896, 3.931, -1.39], [1.965, 7.862, -1.39], [1.965, 3.931, -1.39], [0.0, 0.0, -0.048], [7.861, 3.931, -0.048], [3.93, 7.862, -0.048], [3.93, 3.931, -0.048], [0.0, 1.965, 1.39], [0.0, 5.896, 1.39], [3.93, 1.965, 1.39], [3.93, 5.896, 1.39], [5.896, 1.965, 2.83], [5.896, 5.896, 2.83], [1.965, 1.965, 2.83], [1.965, 5.896, 2.83], [5.896, 0.0, 4.172], [5.896, 3.931, 4.172], [1.965, 7.862, 4.172], [1.965, 3.931, 4.172], [0.0, 0.0, 5.513], [7.861, 3.931, 5.513], [3.93, 7.862, 5.513], [3.93, 3.931, 5.513], [0.018, 1.971, 6.94], [-0.146, 5.873, 7.084], [3.82, 1.97, 6.834], [4.332, 5.89, 7.039], [2.109, 6.046, 7.84], [5.801, 2.062, 8.172], [1.981, 1.873, 8.431], [4.786, 6.154, 9.733], [2.189, 7.605, 9.563], [7.588, 5.927, 9.795], [5.115, 3.642, 9.873], [2.212, 3.544, 10.15], [4.855, 0.999, 10.149], [7.611, 1.046, 10.244], [6.239, 2.222, 11.564], [3.615, 2.264, 11.484], [6.21, 7.532, 11.325], [0.954, 7.488, 11.403], [6.235, 4.902, 11.558], [3.592, 4.821, 11.407], [3.58, 7.502, 11.328], [0.973, 2.26, 11.571], [0.988, 4.818, 11.498], [7.546, 3.592, 12.804], [4.888, 3.594, 12.791], [2.296, 0.928, 12.75], [4.874, 6.187, 12.736], [2.298, 6.148, 12.71], [7.553, 6.202, 12.792], [4.9, 0.908, 12.797], [7.533, 0.887, 12.836], [2.324, 3.586, 12.864], [2.302, 6.177, 15.114], [2.302, 3.561, 15.178], [2.303, 0.928, 15.129], [7.543, 6.18, 15.145], [7.545, 3.558, 15.153], [7.541, 0.931, 15.17], [4.915, 6.181, 15.124], [4.918, 3.56, 15.146], [4.919, 0.928, 15.152], [0.993, 4.869, 16.585], [0.994, 2.245, 16.587], [0.995, 7.485, 16.566], [6.231, 4.869, 16.564], [6.231, 2.244, 16.573], [6.229, 7.484, 16.585], [3.612, 4.871, 16.583], [3.612, 2.244, 16.574], [3.612, 7.484, 16.571], [2.302, 6.18, 17.978], [2.307, 3.557, 17.982], [2.304, 0.931, 17.976], [7.545, 6.177, 17.979], [7.539, 3.558, 17.977], [7.545, 0.932, 17.979], [4.922, 6.174, 17.978], [4.924, 3.557, 17.976], [4.921, 0.936, 17.977], [2.304, 6.178, 20.318], [2.31, 3.555, 20.317], [2.307, 0.931, 20.319], [7.551, 6.176, 20.321], [7.546, 3.558, 20.316], [7.55, 0.93, 20.318], [4.933, 6.173, 20.316], [4.932, 3.554, 20.319], [4.93, 0.937, 20.317], [0.998, 4.867, 21.723], [0.996, 2.242, 21.704], [0.996, 7.485, 21.747], [6.241, 4.866, 21.733], [6.241, 2.243, 21.725], [6.24, 7.485, 21.716], [3.621, 4.868, 21.715], [3.619, 2.244, 21.732], [3.62, 7.484, 21.711], [2.314, 6.172, 23.153], [2.302, 3.557, 23.123], [2.304, 0.935, 23.148], [7.545, 6.172, 23.182], [7.556, 3.551, 23.136], [7.549, 0.935, 23.169], [4.93, 6.18, 23.147], [4.93, 3.563, 23.154], [4.934, 0.928, 23.133]]}}], "notes_on_the_results": {"notes": ["in cells 1 and 2 the two interfaces together are rich in the semiconductor's anions, as the search could choose among a face's endings and add atoms; a real contact with fewer to draw on could have another barrier", "the search could add or remove atoms at the chemical potentials given, as if from a reservoir, and the interface energy includes what that gained; had the two crystals been their only source, with pure elements left over or the alloy's proportions shifted, the same cells would give 2.39 J/m², or less if those elements reacted in turn", "along (001) this ordered alloy is a stack of pure planes, and the search tried only three of each face's four endings, so which parent compound's layer meets the contact, and a surplus of up to a plane, may come from that limit or from only a slight preference"]}, "run_times": ["structure search with the learned potential PET-MAD, 4 runs (141 to 198 atoms): 444 to 863 s each on 16 vCPUs (AMD EPYC, Intel Xeon).", "r²SCAN relaxation in our DFT code, 2 runs (148 to 162 atoms): 109 to 346 s each on 16 vCPUs (AMD EPYC).", "r²SCAN single point in our DFT code (148 atoms): 999 s on 16 vCPUs (AMD EPYC).", "r²SCAN single point in our DFT code (162 atoms): 304 s on 16 vCPUs (AMD EPYC)."]}